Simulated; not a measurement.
{"formula": "Pr(NH2SO3)3·2H2O", "space_group": "P-1", "property": "Bader charges", "method": {"name": "r²SCAN+rVV10, with Bader's analysis of the density", "program": "our DFT code", "known_error": "In our tests on ten compounds of lanthanides with 4f in the core, our DFT code's charge on the lanthanide was 0.03 to 0.08 e higher than VASP's, and no other element's differed by more."}, "notes": ["Sites are numbered by element in the order of the structure's list, and are given only where an element's atoms differ by 0.05 e or more.", "A Bader charge is not an oxidation state: in a salt it's usually smaller, and in an alloy it also counts how the atoms share the space.", "Our own script averages the atoms' charges, and gives any maximum of the density on a bond between two like atoms of a non-metal or metalloid to those atoms.", "The remaining notes are on the crystal's structure and ground state.", "Pr is calculated as trivalent, with its 4f electrons held in the core, so their moment and levels are left out. Its PAW file is pslibrary's, regenerated with an added f projector that was set by agreement with VASP.", "Pr's filled 4f level can really lie above the anions' bands, and narrow the gap greatly.", "The gap in r²SCAN+rVV10 is usually too narrow, unless a real 4f level lies inside it."], "structure": {"cell": {"a": 7.795, "b": 8.986, "c": 9.219, "alpha": 118.18, "beta": 94.38, "gamma": 92.04}, "sites": [["Pr", "2i", 0.2227, 0.3758, 0.2147], ["N", "2i", 0.2187, 0.9106, 0.2522], ["N", "2i", 0.2356, 0.3257, 0.6946], ["N", "2i", 0.3212, 0.8671, 0.7348], ["H", "2i", 0.1244, 0.9748, 0.3233], ["H", "2i", 0.1361, 0.2376, 0.624], ["H", "2i", 0.1933, 0.444, 0.7527], ["H", "2i", 0.2841, 0.0164, 0.1345], ["H", "2i", 0.3077, 0.0174, 0.9634], ["H", "2i", 0.3182, 0.8974, 0.3232], ["H", "2i", 0.3337, 0.3208, 0.8769], ["H", "2i", 0.3868, 0.7841, 0.7596], ["H", "2i", 0.394, 0.903, 0.6674], ["H", "2i", 0.4882, 0.6554, 0.0129], ["S", "2i", 0.1368, 0.7237, 0.1052], ["S", "2i", 0.1362, 0.7699, 0.6222], ["S", "2i", 0.3945, 0.3221, 0.585], ["O", "2i", 0.0302, 0.2416, 0.9502], ["O", "2i", 0.0362, 0.747, 0.7393], ["O", "2i", 0.0668, 0.8839, 0.5663], ["O", "2i", 0.1159, 0.6085, 0.1761], ["O", "2i", 0.1692, 0.6051, 0.4868], ["O", "2i", 0.2584, 0.6675, 0.9814], ["O", "2i", 0.3142, 0.0879, 0.084], ["O", "2i", 0.3223, 0.2853, 0.4193], ["O", "2i", 0.3865, 0.3388, 0.9851], ["O", "2i", 0.4809, 0.4936, 0.6794], ["O", "2i", 0.4999, 0.1897, 0.5783]], "relaxed_in": "r²SCAN+rVV10", "starting_structure": "a calculated one from the Open Quantum Materials Database"}, "values": {"mean_charges_e": {"Pr": 2.43, "N": -1.38, "H": 0.54, "S": 3.91, "O": -1.4}, "charges_of_unlike_sites_e": {"N1": -1.4, "N2": -1.39, "N3": -1.34, "H1": 0.48, "H2": 0.48, "H3": 0.47, "H4": 0.63, "H5": 0.63, "H6": 0.48, "H7": 0.63, "H8": 0.45, "H9": 0.46, "H10": 0.64, "O1": -1.43, "O2": -1.43, "O3": -1.41, "O4": -1.43, "O5": -1.44, "O6": -1.41, "O7": -1.28, "O8": -1.43, "O9": -1.28, "O10": -1.43, "O11": -1.42}, "mean_basin_volumes_Å3": {"Pr": 16.4, "N": 15.1, "H": 2.6, "S": 3.9, "O": 16.6}}, "ground_state": {"method": "r²SCAN+rVV10", "program": "our DFT code", "energy_above_hull_meV_per_atom": 81, "magnetic_order_without_4f_moments": "none"}, "run_times": {"this_property": ["Our DFT code, r²SCAN+rVV10 single point with Bader charges (56 atoms, 80 k-points): 55 s on 16 vCPUs (AMD EPYC)."]}}